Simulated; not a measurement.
{"formula": "W2MoSe2S4", "space_group": "P-6m2", "property": "a calculation that gave no result", "of": {"calculation": "the study of a defect in DD-RSH-CAM", "settings": {"put": "Re", "on": "W"}}, "method": {"name": "the study of a defect in DD-RSH-CAM, for the crystal as relaxed in r²SCAN+rVV10", "program": "VASP 6.6.1"}, "notes": ["The remaining notes are on the crystal's structure and ground state.", "The gap in r²SCAN+rVV10 is typically 20 to 30% too narrow, by our tests."], "structure": {"cell": {"a": 3.21, "c": 19.655}, "sites": [["W", "2g", 0, 0, 0.327], ["Mo", "1c", "1/3", "2/3", 0], ["Se", "2g", 0, 0, 0.086], ["S", "2h", "1/3", "2/3", 0.2481], ["S", "2h", "1/3", "2/3", 0.4058]], "relaxed_in": "r²SCAN+rVV10", "starting_structure": "a calculated one from the Alexandria database"}, "ground_state": {"method": "r²SCAN+rVV10", "program": "our DFT code", "energy_above_hull_meV_per_atom": 20, "magnetic_order": "none"}, "notes_on_the_results": {"notes": ["Not enough of the hybrid's runs finished soundly to give an energy."]}, "run_times": {"this_calculation": ["Our DFT code, r²SCAN DFPT permittivity and Born charges with their ground state (9 atoms, 200 k-points, further k-points of its own for the field's response): 25 s on 16 vCPUs (AMD EPYC).", "Our DFT code, RPA@r²SCAN dielectric matrix at one q-point with its ground state (9 atoms, 9 k-points, 732 empty bands, 150 eV screening cutoff): 23 s on 16 vCPUs (Intel Xeon).", "Our DFT code, DD-RSH-CAM single point (9 atoms, 162 k-points): 38 s on 16 vCPUs (AMD EPYC).", "Our DFT code, DD-RSH-CAM's screened stand-in single point with band energies (9 atoms, 162 k-points, bands at 1 k-point): 2.7 min on 16 vCPUs (Intel Xeon).", "Our DFT code, r²SCAN single point, 2 runs (9 atoms): 16 s (98 k-points) and 18 s (288 k-points) on 4 vCPUs (AMD EPYC).", "Our DFT code, r²SCAN single point with band energies, 3 runs (9 atoms, 98 k-points): from 13 s (bands at 28 k-points) to 22 s (bands at 67 k-points) on 4 vCPUs (AMD EPYC), summing to 48 s.", "Our DFT code, HSE06 single point with band energies (9 atoms, 162 k-points, bands at 1 k-point): 62 s on 16 vCPUs (Intel Xeon).", "Our DFT code, r²SCAN single point with band energies (9 atoms, 162 k-points, bands at 4 k-points): 8 s on 4 vCPUs (Intel Xeon).", "Our DFT code, r²SCAN DFPT Γ-point phonons, permittivity and Born charges with their ground state (9 atoms, 200 k-points, further k-points of its own for the field's response): 52 s on 16 vCPUs (Intel Xeon).", "pydefect, finite-size charge corrections, 23 runs: 2 to 8 s each on 4 vCPUs, summing to 80 s."]}}